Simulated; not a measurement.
{"material": "Cmcm TiSi₂(010) on P6₃/mmc AlTi₄N₃(0001)", "family": "joints between two conductors", "design": {"substrate": "AlTi4N3", "film": "TiSi2 Cmcm", "fit": 1}, "method": "One abrupt interface between two stoichiometric slabs in vacuum, at 0 K, with the film strained to the substrate. Indices are on the axes of each space group's standard setting. Each crystal was relaxed beforehand in r²SCAN+rVV10 in VASP. The learned potential PET-MAD ranked its faces and endings, and with D3 chose the arrangement, and but for magnetic metals and some other magnets set the film's thinning and inner displacements and each slab's far face, which DFT holds as they are. r²SCAN+rVV10 in our DFT code (PAW, 480 eV, dipole correction) relaxed up to 6 Å on each side of the interface, and the same atoms of each slab alone, for up to three pairs of endings. The values are those of the pair with the highest work of separation less the cost of its two cuts, which is the potential's less what the bare slabs gain in DFT.", "check_against_measurements": {"summary": "The works were compared with published values for 30 pairs. The 6 pairs of solid elements, whose values rest on estimated surface energies, were 0.27 J/m² off (root mean square), but the 24 of a metal on a carbide, nitride or boride, mostly measured as liquid drops and then raised by 28% (the median by which the solid metals' calculated surface energies exceed their liquids' measured surface tensions), were 1.3 J/m² too high on average, and their differences hardly beat predicting none (1.15 against 1.26 J/m²). The work functions of 41 faces, nearly all of elements, were 0.31 eV off, and 0.11 eV too low on average. Works between other compounds, and the distance, are unchecked. About a fifth of the library was added after this comparison: most of its magnets, ordered alloys and semimetals, every crystal of over 24 atoms, and those with Pr, Nd or a noble gas.", "properties": {"work of separation": {"bar": "missed, with an error in a change of 1.18 J/m², against a bar of 0.45 and 1.44 for predicting no change", "least_change_taken_as_resolved": "1.45 J/m²"}, "contact potential": {"bar": "missed, with an error in a change of 0.41 eV, against a bar of 0.30 and 0.82 for predicting no change", "least_change_taken_as_resolved": "0.45 eV"}}}, "warnings": ["Nothing tests how far the two crystals would react in time, or whether this interface could be grown. Other faces, endings or oxygen contents can give very different values."], "substrate": {"formula": "AlTi4N3", "space_group": "P6_3/mmc", "lattice_lengths_A": [2.978, 2.978, 23.392], "face": "(0001)", "cells_in_the_ending": 1, "outer_planes_before_relaxing": "Ti, N at 1.2 Å, Ti at 2.4 Å", "on_the_relaxed_bare_face": "each element's outermost atom lies at a depth of 0.0 Å for Ti, 1.1 Å for N and 9.4 Å for Al", "bare_work_function_eV": 4.89}, "film": {"formula": "TiSi2", "space_group": "Cmcm", "lattice_lengths_A": [3.522, 13.501, 3.563], "face": "(010)", "cells_in_the_ending": 1, "outer_planes_before_relaxing": "Si₂, Ti at 2.0 Å, Si at 2.6 Å", "on_the_relaxed_bare_face": "each element's outermost atom lies at a depth of 0.0 Å for Si and 2.1 Å for Ti", "note": "The lattice lengths are the unstrained crystal's, and the bare levels the strained film's.", "bare_work_function_eV": 5.26}, "fit": "3 cells of TiSi₂(010) on 5 of AlTi₄N₃(0001), with [10-1] along [1-100], in 38.4 Å² and 76 atoms; the film is strained by +3.0% and −1.0% in the plane and −0.4% along its normal", "values": {"work_of_separation_J_per_m2": 5.13, "shortest_distance_across_A": 2.58, "contact_potential_eV": 0.38}, "standard_errors": {"work_of_separation_J_per_m2": 0.15, "contact_potential_eV": 0.51, "shortest_distance_across_A": 0.06}, "definitions": {"work_of_separation_J_per_m2": "The energy to part the interface into two relaxed slabs, with the film still strained.", "shortest_distance_across_A": "The shortest distance between an atom of the substrate and one of the film.", "contact_potential_eV": "The film's work function less the substrate's, on the bare faces that join.", "standard_errors": "Rough allowances for tied endings, a field in a slab, charge in r²SCAN's bands or a semimetal's gap on the k-mesh. They aren't statistical, and leave out the method's own error."}, "search": ["the learned potential PET-MAD, with D3's dispersion, relaxed 48 placings of 6 pairs of endings, and has a work of separation of 5.67 J/m² for this one", "AlTi₄N₃ ends, before relaxing and in one cell of its face, in Ti, N at 1.2 Å, Ti at 2.4 Å", "TiSi₂ ends, before relaxing and in one cell of its face, in Si₂, Ti at 2.0 Å, Si at 2.6 Å"], "other_endings": ["in the same DFT with TiSi₂ ending in Si, Ti at 0.6 Å, Si₂ at 2.6 Å, which ranks 0.21 J/m² behind: contact potential −0.64 eV and work of separation 4.83 J/m², with a bare work function of 4.25 eV for TiSi₂ and Si–Ti nearest across (its joined cell's furthest atom, of Si, moved 0.12 Å)", "in the same DFT with TiSi₂ ending in Ti, Si at 0.6 Å, Si at 2.2 Å, Ti at 2.8 Å, which ranks 0.89 J/m² behind: contact potential −1.20 eV and work of separation 4.23 J/m², with a bare work function of 3.69 eV for TiSi₂ and Si–Ti nearest across (its joined cell's furthest atom, of Si, moved 0.60 Å)", "another pair of endings ties with the first, in this ranking or in the potential's alone, so its values could have come first"], "bonding": "shortest distance across 2.58 Å (Si–Ti, the film's atom first); contacts within 1.17 times their covalent radii and 0.7 Å of both atoms' shortest: Si–Ti 41.7 per nm² at 2.58–2.94 Å", "structure": {"cell_A": [[0.0, 5.159, 0.0], [-7.446, -2.579, 0.0], [0.0, 0.0, 35.84]], "symbols": "Al Ti N Ti N Ti N Ti Al Ti N Ti N Ti N Ti Al Ti N Ti N Ti N Ti Al Ti N Ti N Ti N Ti Al Ti N Ti N Ti N Ti Ti Si Si Ti Si Si Ti Si Si Ti Si Si Ti Si Si Ti Si Si Ti Si Si Ti Si Si Ti Si Si Ti Si Si Ti Si Si Ti Si Si", "substrate_atoms": 40, "positions_from_the_learned_potential_A": [[-4.47, 0.86, 6.56], [-5.96, -0.0, 8.78], [-5.96, 1.72, 9.93], [-4.47, 0.86, 11.13], [-5.96, -0.0, 12.37], [-5.97, 1.73, 13.61], [-4.47, 0.87, 14.8], [-5.96, 0.01, 15.86], [-1.49, 0.86, 6.56], [-2.98, -0.0, 8.78], [-2.98, 1.72, 9.93], [-1.5, 0.86, 11.13], [-2.98, -0.0, 12.37], [-2.98, 1.73, 13.61], [-1.47, 0.87, 14.84], [-2.98, 0.01, 15.86], [-2.98, 3.43, 6.56], [-4.47, 2.58, 8.78], [-4.47, -0.86, 9.93], [-2.99, 3.44, 11.13], [-4.47, 2.57, 12.36], [-4.47, -0.87, 13.59], [-2.99, 3.42, 14.79], [-4.47, 2.59, 16.06], [-5.96, -1.72, 6.56], [-0.0, -0.0, 8.78], [-0.0, 1.72, 9.93], [-5.96, -1.72, 11.13], [-0.0, 0.0, 12.37], [-0.03, 1.71, 13.62], [-5.95, -1.73, 14.79], [-7.38, 2.59, 16.06], [-0.0, 3.43, 6.56], [-1.49, 2.58, 8.78], [-1.49, 4.3, 9.93], [-0.01, 3.44, 11.13], [-1.49, 2.58, 12.37], [-1.48, 4.29, 13.62], [-0.03, 3.45, 14.83], [-1.56, 2.59, 16.06], [-4.47, 0.03, 29.28], [-4.47, 2.61, 29.11], [-5.71, 1.32, 27.39], [-3.23, 1.31, 26.75], [-4.47, 0.03, 24.8], [-4.47, 2.61, 24.79], [-5.71, 1.32, 22.81], [-3.24, 1.32, 22.26], [-6.96, 2.6, 20.7], [-4.47, 2.6, 19.96], [-5.8, 1.33, 18.05], [-3.14, 1.33, 18.05], [-1.99, 2.6, 29.28], [-1.99, 0.03, 29.11], [-3.23, 3.9, 27.39], [-0.75, 3.89, 26.75], [-1.99, 2.61, 24.8], [-1.99, 0.03, 24.79], [-3.23, 3.9, 22.81], [-0.75, 3.9, 22.27], [-4.47, 0.02, 20.68], [-2.01, 0.02, 20.09], [-3.15, 3.89, 18.08], [-0.75, 3.89, 18.19], [-6.95, 2.6, 29.28], [-6.95, 0.03, 29.11], [-0.75, 1.32, 27.39], [-5.71, -1.27, 26.75], [-6.95, 2.61, 24.8], [-6.95, 0.03, 24.79], [-0.75, 1.32, 22.81], [-5.71, -1.27, 22.26], [-1.98, 2.61, 20.7], [-6.93, 0.03, 20.09], [-0.74, 1.31, 18.2], [-5.79, -1.27, 18.07]], "relaxed_positions_A": [[-4.47, 0.86, 6.56], [-5.96, -0.0, 8.78], [-5.96, 1.72, 9.93], [-4.47, 0.86, 11.13], [-5.98, 0.0, 12.37], [-5.96, 1.73, 13.61], [-4.48, 0.87, 14.82], [-5.97, 0.0, 15.88], [-1.49, 0.86, 6.56], [-2.98, -0.0, 8.78], [-2.98, 1.72, 9.93], [-1.5, 0.86, 11.13], [-2.98, 0.0, 12.37], [-3.01, 1.73, 13.62], [-1.48, 0.86, 14.85], [-3.0, 0.0, 15.88], [-2.98, 3.43, 6.56], [-4.47, 2.58, 8.78], [-4.47, -0.86, 9.93], [-2.99, 3.44, 11.13], [-4.48, 2.57, 12.36], [-4.48, -0.86, 13.61], [-3.0, 3.41, 14.8], [-4.48, 2.59, 16.04], [-5.96, -1.72, 6.56], [-0.0, -0.0, 8.78], [-0.0, 1.72, 9.93], [-5.96, -1.72, 11.13], [-0.02, -0.0, 12.38], [-0.04, 1.71, 13.65], [-5.96, -1.74, 14.8], [-7.38, 2.58, 16.07], [-0.0, 3.43, 6.56], [-1.49, 2.58, 8.78], [-1.49, 4.3, 9.93], [-0.01, 3.44, 11.13], [-1.5, 2.58, 12.38], [-1.48, 4.28, 13.65], [-0.03, 3.44, 14.85], [-1.59, 2.58, 16.08], [-4.48, 0.02, 29.33], [-4.48, 2.6, 29.16], [-5.72, 1.31, 27.44], [-3.24, 1.31, 26.8], [-4.48, 0.02, 24.85], [-4.48, 2.6, 24.84], [-5.72, 1.31, 22.87], [-3.24, 1.31, 22.32], [-6.96, 2.6, 20.74], [-4.48, 2.61, 20.03], [-5.79, 1.33, 18.1], [-3.16, 1.32, 18.1], [-2.0, 2.6, 29.33], [-1.99, 0.02, 29.16], [-3.24, 3.89, 27.44], [-0.76, 3.89, 26.8], [-2.0, 2.6, 24.85], [-1.99, 0.02, 24.84], [-3.24, 3.89, 22.87], [-0.75, 3.89, 22.33], [-4.48, 0.03, 20.72], [-2.0, 0.02, 20.18], [-3.19, 3.91, 18.14], [-0.77, 3.89, 18.23], [-6.96, 2.6, 29.33], [-6.96, 0.02, 29.16], [-0.76, 1.31, 27.44], [-5.72, -1.27, 26.8], [-6.96, 2.6, 24.85], [-6.96, 0.02, 24.84], [-0.75, 1.31, 22.87], [-5.71, -1.27, 22.32], [-1.99, 2.6, 20.74], [-6.95, 0.02, 20.18], [-0.74, 1.32, 18.23], [-5.76, -1.24, 18.13]], "largest_force_eV_per_A": 0.051}, "run_times": ["structure search with the learned potential PET-MAD and D3 (76 atoms): 160 s on 16 vCPUs (AMD EPYC).", "r²SCAN+rVV10 relaxation of a slab in our DFT code, 7 runs (36 to 76 atoms): 31 to 95 s each on 16 vCPUs (AMD EPYC, Intel Xeon).", "r²SCAN+rVV10 single point of a slab in our DFT code, 7 runs (36 to 76 atoms): 21 to 80 s each on 16 vCPUs (AMD EPYC, Intel Xeon)."]}